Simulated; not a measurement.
{"formula": "TaAsO4", "space_group": "C2/m", "property": "band gap", "method": {"name": "HSE06, without phonons or spin–orbit coupling, but for the values that name the coupling", "program": "dft"}, "notes": ["HSE06's band edges were sought on its k-mesh, at points where the ground state's bands lie at or near their edges, and where its own levels pointed to a narrower gap. So a place that symmetry doesn't fix is usually taken from those bands, and is only rough.", "The change that spin–orbit coupling makes to the gap is from HSE06 made self-consistent with it.", "Coordinates of k are in the reciprocal axes of the conventional cell."], "structure": {"cell": {"a": 7.962, "b": 6.381, "c": 6.88, "beta": 107.61}, "sites": [["Ta", "4i", 0.1964, 0, 0.0593], ["As", "4i", 0.3386, 0, 0.6836], ["O", "4i", 0.0103, 0, 0.1843], ["O", "4i", 0.4352, 0, 0.2608], ["O", "8j", 0.1935, 0.3135, 0.1295]], "relaxed_in": "r²SCAN+rVV10", "starting_structure": "a calculated one from the Alexandria database"}, "values": {"band_gap_eV": 4.71, "gap_type": "indirect", "valence_top_at": "near k = (0.52, 0, −0.16)", "conduction_bottom_at": "near k = (0.79, 0.11, −0.3)", "least_direct_gap_eV": 4.76, "least_direct_gap_at": "near k = (0.6, 0.03, −0.18)", "band_gap_with_spin_orbit_eV": 4.68, "least_direct_gap_with_spin_orbit_eV": 4.72}, "ground_state": {"method": "r²SCAN+rVV10", "program": "dft", "energy_above_hull_meV_per_atom": 43, "band_gap_eV": 3.75, "band_gap_with_spin_orbit_eV": 3.72, "magnetic_order": "none"}, "notes_on_the_results": {"notes": ["At their nearest, the two edges' k-points lie 0.25 Å⁻¹ apart.", "The remaining notes are on the crystal's structure and ground state.", "Another structure of this formula, one built by analogy with a form of BiTaO₄, in space group P-1, lies 18 meV per atom below the crystal."], "on_the_method": {"known_error": "In our tests on 35 oxides of early transition metals to which it gave over 4 eV, HSE06's gap was always wider than the measured one, mostly an edge of absorption, by 1.0 eV on average."}}, "run_times": {"this_property": ["HSE06 single point with band energies, 2 runs (12 atoms): 11 s (30 k-points, bands at 3 k-points) and 14 s (45 k-points, bands at 9 k-points) on 16 vCPUs (AMD EPYC).", "HSE06+SOC single point with band energies (12 atoms, 30 k-points, bands at 3 k-points): 74 s on 16 vCPUs (AMD EPYC).", "Together these used 26 vCPU-minutes."]}}